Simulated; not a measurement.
{"material": "amorphous SiO₂/largely crystalline HfO₂ with an oxide layer of 75% Sn and 25% Tm", "family": "dipole layers between amorphous silica and largely crystalline hafnia", "design": {"dopant": "Sn", "codopant": "Tm", "share": 25}, "added_cations_1e14_per_cm2": {"Sn": 5.44, "Tm": 1.81}, "method": "Learned potentials made this structure. NEP89 quenched the two films, and PET-MAD relaxed them, and then, with every mass set to 25 u, melted the middle of the stack at 5000 K, held it at 3200 K for 4.5 ps, cooled it to 1400 K in 9 ps and then to 100 K, and relaxed it. r²SCAN in our DFT code at 500 eV (PAW, Γ point, dipole correction) then relaxed it for up to 12 steps, towards 0.12 eV/Å. Atoms tagged 0 stayed where the potentials put them, and those tagged 2 moved as one body. The undoped stacks' and crystalline oxides' values were calculated beforehand in our DFT code, with the same PAW files. A threshold shift is the vacuum step of a blank, which is the same stack with a layer of HfO₂, less this stack's. The learned potential is poor for open 4f shells, so it melted Lu in place of Tm, and only the DFT relaxation tells the two apart. There Tm is trivalent, with its 4f electrons held in the core, so their levels are left out of the gap.", "check_against_measurements": "This method missed its check: for six elements, differences between mean shifts were 0.32 V off, where 0.25 was allowed and predicting no change gives 0.44. That supports a large change's direction, and not its size. The other quantities are unchecked. No measured shift was compared for Sn. No measured shift was compared for Tm.", "limits": "There is no silicon channel, gate metal or fixed charge, and the layer was put at the interface by hand. The potentials have no explicit long-range electrostatics. PET-MAD's energies favour large dipoles more than r²SCAN's do, so it probably exaggerates differences between layers. The slab's free faces can set its gap. The melt's height is fixed by an assumed volume for each oxide, which the added thickness mostly repeats.", "note": "This is one small glass. Its step scatters from glass to glass by 0.6 to 1.2 V, depending on the layer, so only the mean of many is a prediction. A state's shares are as our DFT code divides it among the atoms, and another division would give other shares.", "caution": "Some of these results are doubtful; see the notes after them.", "zero_of_the_shifts": "The blank only adds HfO₂ to HfO₂, which should shift nothing, yet its vacuum step lies 0.26 ± 0.05 V from that of the stack with no layer, for an unknown cause. So the zero of these shifts is unsure by about that much, and those from the blank were mostly more negative than the measured ones. This layer's mean shift is negative from the blank and positive from the stack with no layer, so the calculation doesn't show which way it moves a threshold.", "threshold_shift_of_all_cells_V": {"mean": -0.07, "standard_error": 0.075, "cells": 117, "mean_from_the_stack_with_no_layer": 0.19}, "r2SCAN": {"vacuum_step_hafnia_less_silica_eV": -1.816, "slab_gap_eV": 1.879, "highest_filled_state_shares": {"Si": 0.02, "O": 0.96, "Hf": 0.0, "Sn": 0.01, "Tm": 0.01}, "lowest_empty_state_shares": {"Si": 0.01, "O": 0.53, "Hf": 0.11, "Sn": 0.35, "Tm": 0.0}, "threshold_shift_V": 0.273, "largest_force_left_eV_per_angstrom": 0.892, "dopants": {"Sn": {"effective_coordination_number": 4.43, "oxygen_bond_angstrom": 2.003, "share_of_its_oxygens_on_Si": 0.31, "share_of_its_oxygens_on_Hf": 0.65}, "Tm": {"effective_coordination_number": 4.47, "oxygen_bond_angstrom": 2.158, "share_of_its_oxygens_on_Si": 0.8, "share_of_its_oxygens_on_Hf": 0.3}}, "Si_O_Si_bridges": 39, "oxygens_on_one_Si": 18, "O_O_bonds": 0}, "structure_from_the_learned_potentials": {"cell_angstrom": [10.5, 10.5, 29.0], "elements": "Si O Si Si Si O O O O Si O O Si O O O O O Si O O Si O O Si Si O Si O Si O O O O Si O O Si O Si O O O Si Si O Si Si Si O Si O O O Si O O O O O O O O Si O O O O O Si O O Hf O Hf O O O O O O Hf O O O Hf Hf O Hf O O Hf Hf Hf O O Hf O Hf O O Hf Hf Hf O Hf O O O Hf O O Hf Hf Hf O O O O O O Hf O O Hf O O O O O O O O O O Hf O O Hf Hf O O O O O O Sn Sn Tm O Sn O O O Sn Sn O O O O O O O O Sn O Tm", "tags": "00001001110001000001110011011001110110111000011011000011100110111100100022121212221221212222211121112112212222112212212112211122222111111211111111111111111111111111111", "positions_angstrom": [[8.664, 9.329, 6.138], [10.185, 8.838, 6.077], [7.684, 6.596, 5.991], [7.259, 2.282, 8.417], [9.47, 7.684, 11.004], [2.057, 10.131, 6.059], [5.978, 1.662, 7.623], [2.8, 5.386, 11.028], [4.937, 6.368, 12.619], [2.847, 2.444, 8.962], [9.453, 3.037, 5.144], [3.985, 9.291, 7.534], [4.941, 5.082, 6.164], [2.136, 9.609, 10.537], [10.035, 4.465, 7.393], [1.264, 8.725, 8.123], [8.048, 9.364, 7.658], [1.68, 3.224, 8.19], [7.469, 8.053, 8.458], [3.456, 8.449, 12.437], [3.226, 7.597, 9.322], [3.012, 4.953, 15.166], [6.226, 5.941, 5.648], [8.746, 0.332, 5.528], [5.348, 4.362, 9.052], [4.324, 5.189, 11.688], [8.416, 2.32, 7.302], [8.998, 1.748, 15.311], [4.282, 3.138, 9.093], [5.539, 1.998, 6.077], [4.389, 0.881, 5.807], [0.946, 3.886, 12.334], [0.461, 7.58, 10.24], [5.407, 7.045, 17.682], [3.386, 0.126, 6.848], [7.753, 1.539, 9.742], [0.567, 4.766, 9.869], [2.026, 5.938, 6.012], [6.978, 1.156, 12.178], [3.586, 9.615, 11.312], [6.83, 3.794, 8.802], [6.88, 1.986, 5.155], [7.811, 8.13, 5.39], [4.512, 8.522, 8.835], [0.859, 4.606, 8.307], [8.239, 3.392, 11.666], [8.168, 1.823, 11.321], [1.22, 8.806, 6.501], [1.658, 4.246, 10.96], [5.316, 5.225, 10.387], [9.922, 4.499, 5.764], [8.8, 5.603, 5.369], [1.813, 5.718, 7.612], [5.887, 7.891, 8.317], [4.768, 7.851, 13.247], [9.285, 6.328, 11.839], [0.517, 3.471, 17.96], [4.932, 5.23, 7.768], [3.539, 5.602, 5.546], [3.384, 10.059, 15.999], [8.817, 0.555, 14.262], [0.9, 5.006, 5.248], [4.752, 9.436, 10.159], [1.74, 8.304, 9.591], [8.239, 7.953, 9.891], [9.536, 8.944, 12.0], [4.967, 3.49, 5.853], [1.839, 7.519, 5.758], [4.513, 1.877, 14.156], [8.409, 1.913, 5.73], [7.998, 6.759, 7.606], [3.024, 1.074, 8.092], [6.118, 5.154, 22.33], [7.23, 3.404, 22.04], [4.924, 10.431, 19.638], [9.952, 10.402, 21.842], [9.662, 1.219, 11.595], [7.561, 1.655, 23.854], [8.581, 1.964, 19.011], [4.752, 1.652, 23.806], [9.95, 3.397, 21.838], [3.454, 10.401, 23.429], [0.883, 9.117, 14.216], [1.982, 10.401, 22.037], [7.232, 10.406, 22.04], [5.532, 8.778, 16.397], [0.867, 1.651, 22.319], [7.684, 2.045, 16.178], [0.868, 8.652, 22.321], [2.31, 8.652, 23.851], [2.309, 1.654, 23.845], [8.706, 3.402, 23.427], [0.868, 5.15, 22.32], [6.985, 1.689, 17.999], [8.366, 7.62, 18.597], [9.602, 3.224, 14.721], [6.119, 8.656, 22.328], [5.867, 0.074, 15.356], [9.636, 6.752, 19.764], [0.688, 1.964, 20.167], [4.702, 10.404, 21.846], [4.818, 7.085, 19.594], [1.708, 5.208, 18.457], [8.706, 10.404, 23.428], [7.563, 5.153, 23.856], [2.053, 1.792, 18.753], [10.004, 1.652, 23.798], [4.753, 5.153, 23.804], [1.981, 6.902, 22.038], [6.116, 1.655, 22.329], [6.23, 10.206, 18.029], [4.689, 7.823, 14.856], [3.455, 6.901, 23.43], [3.452, 3.402, 23.429], [1.316, 10.32, 15.966], [9.949, 6.9, 21.838], [4.752, 8.651, 23.801], [2.893, 6.649, 19.11], [2.309, 5.151, 23.85], [3.056, 3.74, 18.839], [6.067, 1.678, 20.13], [8.708, 6.902, 23.429], [7.562, 8.658, 23.855], [1.553, 10.441, 18.121], [4.84, 3.304, 19.634], [5.472, 5.208, 20.144], [4.701, 6.902, 21.845], [10.004, 5.15, 23.795], [4.701, 3.402, 21.846], [1.981, 3.403, 22.033], [10.004, 8.647, 23.797], [10.303, 1.407, 16.265], [0.331, 6.746, 18.098], [0.62, 8.368, 20.175], [1.243, 1.052, 13.967], [9.0, 7.76, 16.725], [4.193, 3.8, 12.422], [7.23, 6.905, 22.045], [1.756, 8.463, 18.552], [0.845, 3.162, 15.902], [3.472, 1.416, 20.041], [0.686, 5.078, 20.196], [8.674, 4.996, 19.626], [4.457, 4.79, 15.786], [2.264, 2.681, 10.528], [10.136, 9.274, 16.641], [1.15, 7.308, 14.969], [6.292, 5.254, 16.669], [9.47, 4.512, 12.769], [5.884, 8.669, 20.272], [9.743, 3.351, 19.736], [2.546, 6.17, 14.184], [6.18, 3.614, 18.105], [5.922, 8.943, 12.861], [4.255, 1.303, 15.999], [10.257, 10.45, 13.008], [3.667, 8.99, 19.038], [1.958, 8.172, 16.537], [9.897, 6.509, 15.302], [7.301, 8.229, 15.911], [4.657, 1.645, 17.895], [1.849, 5.067, 16.386], [2.364, 3.572, 14.574], [3.926, 0.5, 12.079], [5.702, 0.359, 13.342], [2.284, 1.879, 16.561], [2.797, 2.28, 12.844]]}, "structure_after_r2SCAN": {"cell_angstrom": [10.5, 10.5, 29.0], "elements": "Si O Si Si Si O O O O Si O O Si O O O O O Si O O Si O O Si Si O Si O Si O O O O Si O O Si O Si O O O Si Si O Si Si Si O Si O O O Si O O O O O O O O Si O O O O O Si O O Hf O Hf O O O O O O Hf O O O Hf Hf O Hf O O Hf Hf Hf O O Hf O Hf O O Hf Hf Hf O Hf O O O Hf O O Hf Hf Hf O O O O O O Hf O O Hf O O O O O O O O O O Hf O O Hf Hf O O O O O O Sn Sn Tm O Sn O O O Sn Sn O O O O O O O O Sn O Tm", "tags": "00001001110001000001110011011001110110111000011011000011100110111100100022121212221221212222211121112112212222112212212112211122222111111211111111111111111111111111111", "positions_angstrom": [[8.664, 9.329, 6.138], [10.185, 8.838, 6.077], [7.684, 6.596, 5.991], [7.259, 2.282, 8.417], [9.452, 7.584, 10.962], [2.057, 10.131, 6.059], [5.978, 1.662, 7.623], [2.762, 5.217, 11.16], [4.906, 6.073, 12.745], [2.828, 2.429, 8.958], [9.453, 3.037, 5.144], [3.985, 9.291, 7.534], [4.941, 5.082, 6.164], [2.092, 9.555, 10.565], [10.035, 4.465, 7.393], [1.264, 8.725, 8.123], [8.048, 9.364, 7.658], [1.68, 3.224, 8.19], [7.469, 8.053, 8.458], [3.446, 8.172, 12.285], [3.222, 7.589, 9.334], [2.801, 4.703, 15.175], [6.226, 5.941, 5.648], [8.746, 0.332, 5.528], [5.33, 4.347, 9.041], [4.315, 4.973, 11.7], [8.416, 2.32, 7.302], [8.763, 1.423, 15.295], [4.252, 3.133, 9.121], [5.539, 1.998, 6.077], [4.389, 0.881, 5.807], [0.838, 3.762, 12.377], [0.448, 7.522, 10.222], [4.805, 6.856, 17.786], [3.386, 0.126, 6.848], [7.747, 1.517, 9.735], [0.553, 4.72, 9.882], [2.026, 5.938, 6.012], [6.877, 0.902, 12.06], [3.551, 9.45, 11.291], [6.82, 3.783, 8.828], [6.88, 1.986, 5.155], [7.811, 8.13, 5.39], [4.512, 8.522, 8.835], [0.859, 4.606, 8.307], [8.065, 3.246, 11.82], [8.083, 1.719, 11.332], [1.22, 8.806, 6.501], [1.567, 4.138, 11.003], [5.265, 5.184, 10.4], [9.922, 4.499, 5.764], [8.8, 5.603, 5.369], [1.813, 5.718, 7.612], [5.887, 7.891, 8.317], [4.692, 7.602, 13.181], [9.272, 6.204, 11.76], [0.176, 3.016, 17.802], [4.932, 5.23, 7.768], [3.539, 5.602, 5.546], [3.281, 9.637, 16.263], [8.569, 0.287, 14.178], [0.9, 5.006, 5.248], [4.741, 9.425, 10.166], [1.718, 8.266, 9.574], [8.222, 7.924, 9.896], [9.48, 8.779, 12.048], [4.967, 3.49, 5.853], [1.839, 7.519, 5.758], [4.537, 1.568, 14.212], [8.409, 1.913, 5.73], [7.998, 6.759, 7.606], [3.024, 1.074, 8.092], [5.628, 4.803, 22.297], [6.739, 3.054, 22.006], [4.532, 10.04, 19.673], [9.461, 10.051, 21.809], [9.59, 1.124, 11.59], [7.07, 1.304, 23.82], [8.162, 1.638, 19.026], [4.261, 1.301, 23.772], [9.46, 3.046, 21.805], [2.963, 10.051, 23.395], [0.827, 8.924, 14.127], [1.491, 10.05, 22.003], [6.741, 10.056, 22.007], [5.168, 8.455, 16.336], [0.376, 1.3, 22.286], [7.434, 1.666, 16.152], [0.378, 8.301, 22.288], [1.819, 8.302, 23.818], [1.818, 1.303, 23.812], [8.216, 3.051, 23.393], [0.378, 4.8, 22.287], [6.644, 1.34, 17.924], [7.956, 7.295, 18.484], [9.405, 2.884, 14.752], [5.628, 8.305, 22.295], [5.774, -0.415, 15.33], [9.149, 6.419, 19.722], [0.23, 1.621, 20.13], [4.212, 10.054, 21.812], [4.189, 6.775, 19.724], [1.215, 4.769, 18.333], [8.215, 10.053, 23.395], [7.072, 4.802, 23.823], [1.516, 1.418, 18.677], [9.513, 1.302, 23.765], [4.262, 4.802, 23.771], [1.49, 6.551, 22.005], [5.625, 1.304, 22.296], [5.772, 9.897, 17.989], [4.382, 7.648, 14.769], [2.964, 6.55, 23.397], [2.961, 3.051, 23.396], [1.029, 9.935, 15.97], [9.458, 6.55, 21.805], [4.262, 8.3, 23.768], [2.37, 6.252, 18.977], [1.819, 4.801, 23.817], [2.613, 3.372, 18.78], [5.621, 1.354, 20.053], [8.218, 6.551, 23.396], [7.072, 8.307, 23.822], [1.071, 10.027, 18.072], [4.404, 2.97, 19.535], [4.946, 4.881, 20.043], [4.21, 6.551, 21.812], [9.514, 4.799, 23.762], [4.21, 3.051, 21.813], [1.491, 3.053, 22.0], [9.514, 8.296, 23.764], [10.063, 0.978, 16.214], [-0.188, 6.33, 17.943], [0.129, 7.957, 20.08], [1.071, 0.934, 14.072], [8.778, 7.17, 16.661], [4.257, 3.532, 12.359], [6.74, 6.554, 22.012], [1.326, 8.066, 18.537], [0.724, 2.695, 15.67], [3.087, 1.04, 19.764], [0.204, 4.716, 20.112], [8.22, 4.657, 19.509], [4.267, 4.714, 15.81], [2.211, 2.589, 10.54], [9.664, 8.795, 16.33], [0.891, 7.058, 14.764], [5.716, 5.258, 16.981], [9.337, 4.459, 12.824], [5.441, 8.288, 20.238], [9.303, 3.03, 19.725], [2.339, 5.884, 14.166], [5.998, 3.6, 17.975], [5.911, 8.644, 12.903], [4.03, 0.934, 15.961], [10.128, 10.339, 12.968], [3.113, 8.636, 19.284], [1.548, 7.835, 16.48], [9.69, 6.096, 15.02], [6.741, 6.806, 16.039], [4.584, 1.694, 17.673], [1.565, 4.662, 16.304], [2.424, 3.228, 14.593], [3.898, 0.242, 12.204], [5.742, 0.079, 13.334], [2.055, 1.39, 16.539], [2.846, 2.091, 12.775]]}, "notes_on_the_results": {"known_limit": "Where our DFT code holds a lanthanide's 4f shell in the core, it uses pslibrary's PAW files with an added f projector. That projector was set by agreement with VASP, so a repeat in VASP isn't wholly independent. "}, "run_times": ["melt and quench of 2 cells with the learned potential PET-MAD, 64 runs (167 atoms): 2,134 to 5,450 s each on 4 vCPUs (AMD EPYC, Intel Xeon).", "r²SCAN relaxation in our DFT code, 127 runs (167 atoms): 148 to 1,973 s each on 16 vCPUs (AMD EPYC, Intel Xeon).", "HSE06 single point in our DFT code, 4 runs (167 atoms): 492 to 807 s each on 16 vCPUs (AMD EPYC)."]}